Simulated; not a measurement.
{"material": "amorphous Si₇₈C₂₂ at 2.201 g/cm³", "family": "covalent amorphous films", "design": {"base": "Si", "second": "C", "second_percent": 22, "third": null, "third_percent": 0, "fourth": null, "fourth_percent": 0, "packing": 91}, "nominal_atomic_percent": {"C": 22.0, "Si": 78.0}, "method": "One cell of this glass, which learned potentials quenched from the melt and DFT then relaxed. One cell's values scatter about the glass's. Springs hindered gas molecules from forming while it was hot, and where there is Si they also hinder any O from bonding to C or H. The density is an input. So fast a quench leaves far more dangling bonds than a real film has, and the composition may really crystallise or unmix. VASP then calculated the cells in r²SCAN+rVV10 at one k-point, without spin. A cell counts as relaxed if no force is over 0.15 eV/Å. A learned potential proposes how the ions follow a strain or a field, and directions in which it slides are pinned. That can leave one cell's modulus a fifth too high. The moduli are Voigt's averages, an upper bound. Neighbours are counted within 0.4 Å of the sum of their covalent radii but not across four-membered rings, and their means are over the atoms other than hydrogen. The mean bond length averages each kind of bond's median, and leaves out bonds to hydrogen. The formation energy is from the elements' crystals and molecules, whose runs had their own cutoff and k-meshes, with no correction. The electrons' responses are plain r²SCAN's. The spectrum is of independent electrons on a finer mesh, with the empty bands raised by HSE06's shift. The index is at 633 nm, from ε∞ in a finite field, with that spectrum's dispersion. A defect's absorption can pull a cell's index below √ε∞.", "check_against_measurements": {"summary": "Against measurements on deposited films, at their measured densities, this method's mean error, and its root-mean-square error in a change, were: Young's modulus 15% high and 31% (9 cases, and 4 with no value); index 31% high and 76% (10 cases, and 7 with no value); dielectric constant κ 4% low and 23% (13 cases, and 1 with no value). Over amorphous materials of all sorts, they were 1% high and 2% for 50 bond lengths, and 1% high and 13% for 53 coordination numbers. The index did no better than predicting no change. No formation energy or thermal conductivity was compared.", "properties": {"Young's modulus": {"bar": "missed, with an error in a change of 31%, against a bar of 22% and 143% for predicting no change", "least_change_taken_as_resolved": "37%"}, "dielectric constant κ": {"bar": "missed, with an error in a change of 23%, against a bar of 15% and 40% for predicting no change", "least_change_taken_as_resolved": "27%"}, "mean bond length": {"bar": "missed, with an error in a change of 2.7% among films, against a bar of 2% and 22% for predicting no change", "least_change_taken_as_resolved": "4%"}, "mean coordination number": {"bar": "missed, with an error in a change of 13% (15% among films), against a bar of 10% and 69% for predicting no change", "least_change_taken_as_resolved": "17%"}}, "failed": {"refractive index": "an error in a change of 76%, against a bar of 3.5% and 18% for predicting no change"}}, "atoms_in_the_cell": {"C": 22, "Si": 78}, "density_g_per_cm3": 2.201, "youngs_modulus_gpa": 121.852, "mean_coordination": 3.78, "mean_bond_length_angstrom": 2.191, "formation_energy_ev_per_atom": 0.335, "pressure_gpa": -6.202, "bulk_modulus_gpa": 61.983, "shear_modulus_gpa": 51.969, "failures": [], "structure_from_the_learned_potential": {"cubic_cell_side_angstrom": 12.281, "positions_angstrom": {"C": [[5.634, 1.069, 7.546], [4.571, 9.781, 11.269], [10.38, 3.886, 8.038], [10.503, 1.02, 11.27], [10.545, 11.058, 8.92], [8.538, 1.287, 8.766], [7.999, 3.734, 4.444], [11.064, 8.949, 1.554], [7.446, 3.59, 7.425], [4.048, 10.254, 8.093], [10.829, 7.06, 7.472], [10.495, 2.874, 2.794], [9.87, 1.919, 5.874], [8.163, 6.177, 6.435], [5.275, 4.919, 5.679], [11.566, 11.692, 5.937], [11.583, 1.168, 8.381], [3.432, 0.248, 9.909], [6.456, 11.465, 9.655], [8.17, 11.427, 6.618], [10.859, 4.869, 5.213], [0.681, 2.799, 6.639]], "Si": [[7.167, 4.639, 5.92], [3.314, 5.194, 2.607], [1.597, 12.171, 10.444], [10.992, 5.408, 0.661], [10.319, 8.477, 6.221], [10.045, 10.776, 7.058], [4.52, 5.849, 7.272], [9.494, 2.631, 11.528], [12.107, 2.956, 8.326], [9.899, 9.709, 10.073], [3.742, 7.693, 5.957], [2.867, 9.053, 11.461], [3.869, 11.375, 2.47], [6.804, 6.758, 3.038], [8.806, 0.423, 5.19], [11.536, 6.24, 3.965], [9.455, 3.774, 1.426], [10.025, 5.491, 6.79], [11.551, 1.26, 6.507], [5.499, 1.307, 5.638], [10.912, 6.061, 10.694], [11.074, 9.986, 12.278], [12.125, 8.337, 4.753], [10.924, 1.033, 2.458], [1.48, 11.144, 2.051], [3.253, 11.225, 6.752], [0.097, 11.713, 8.718], [0.384, 4.493, 5.827], [0.885, 10.775, 6.705], [9.053, 2.61, 7.473], [3.311, 1.246, 1.466], [10.001, 12.128, 0.473], [0.141, 1.539, 11.458], [5.724, 7.414, 8.756], [5.18, 9.115, 7.267], [5.258, 10.073, 0.834], [1.463, 8.383, 6.408], [0.4, 6.522, 7.519], [4.584, 10.955, 9.713], [3.738, 0.816, 8.034], [9.858, 3.36, 4.558], [4.131, 3.017, 2.886], [4.215, 3.248, 5.304], [0.799, 5.869, 9.88], [1.165, 4.902, 3.603], [3.892, 3.985, 8.565], [4.781, 6.205, 4.297], [10.797, 7.248, 1.952], [0.83, 1.368, 1.438], [2.589, 2.703, 6.995], [9.925, 7.526, 9.101], [4.136, 1.367, 11.345], [7.238, 1.958, 4.179], [7.614, 4.497, 9.129], [3.818, 5.822, 0.291], [4.827, 11.411, 4.835], [7.494, 11.369, 0.37], [6.904, 10.047, 5.872], [6.269, 2.489, 2.042], [1.065, 3.516, 10.334], [9.86, 4.236, 9.814], [10.154, 0.563, 9.414], [5.963, 2.792, 8.205], [10.761, 11.679, 4.185], [5.625, 7.585, 0.935], [7.831, 6.7, 8.264], [1.179, 10.522, 12.065], [8.152, 7.777, 5.276], [7.566, 10.183, 10.596], [6.37, 0.485, 11.143], [12.18, 3.554, 2.147], [7.603, 2.188, 10.183], [2.607, 6.902, 10.938], [11.808, 9.876, 2.98], [3.453, 3.666, 10.903], [7.187, 0.053, 8.117], [5.956, 8.439, 10.94], [7.518, 4.427, 2.724]]}}, "structure_relaxed_by_dft": {"cubic_cell_side_angstrom": 12.281, "positions_angstrom": {"C": [[5.629, 1.078, 7.57], [4.565, 9.759, 11.297], [10.383, 3.874, 8.016], [10.552, 1.009, 11.268], [10.55, 11.05, 8.917], [8.547, 1.292, 8.776], [7.997, 3.734, 4.423], [11.115, 8.929, 1.54], [7.463, 3.566, 7.383], [3.983, 10.178, 8.111], [10.84, 7.066, 7.488], [10.49, 2.872, 2.786], [9.883, 1.903, 5.846], [8.163, 6.167, 6.454], [5.277, 4.937, 5.679], [11.587, 11.683, 5.916], [11.591, 1.165, 8.369], [3.426, 0.241, 9.904], [6.45, 11.459, 9.645], [8.178, 11.446, 6.611], [10.86, 4.889, 5.203], [0.69, 2.8, 6.625]], "Si": [[7.172, 4.642, 5.891], [3.332, 5.192, 2.591], [1.592, 12.2, 10.412], [11.015, 5.34, 0.625], [10.322, 8.488, 6.223], [10.044, 10.782, 7.053], [4.53, 5.891, 7.284], [9.533, 2.609, 11.53], [12.108, 2.952, 8.307], [9.882, 9.704, 10.071], [3.754, 7.711, 5.938], [2.831, 9.071, 11.489], [3.873, 11.38, 2.502], [6.806, 6.731, 3.016], [8.795, 0.417, 5.155], [11.544, 6.265, 3.971], [9.439, 3.763, 1.413], [10.027, 5.494, 6.793], [11.557, 1.242, 6.492], [5.506, 1.328, 5.655], [10.906, 6.031, 10.673], [11.078, 9.988, 12.263], [12.15, 8.357, 4.779], [10.921, 1.031, 2.453], [1.493, 11.166, 2.038], [3.259, 11.228, 6.764], [0.102, 11.709, 8.701], [0.403, 4.508, 5.817], [0.904, 10.798, 6.694], [9.067, 2.587, 7.446], [3.357, 1.244, 1.488], [10.002, 12.122, 0.47], [0.159, 1.556, 11.458], [5.744, 7.432, 8.761], [5.195, 9.121, 7.277], [5.25, 10.066, 0.873], [1.488, 8.427, 6.433], [0.425, 6.543, 7.49], [4.556, 10.92, 9.703], [3.726, 0.813, 8.023], [9.859, 3.364, 4.55], [4.103, 3.015, 2.954], [4.205, 3.26, 5.343], [0.8, 5.879, 9.855], [1.184, 4.941, 3.596], [3.861, 4.03, 8.547], [4.789, 6.219, 4.274], [10.903, 7.206, 1.913], [0.84, 1.389, 1.43], [2.593, 2.7, 7.011], [9.91, 7.51, 9.118], [4.132, 1.364, 11.345], [7.227, 1.944, 4.195], [7.588, 4.441, 9.114], [3.808, 5.697, 0.252], [4.824, 11.417, 4.862], [7.494, 11.423, 0.38], [6.905, 10.065, 5.889], [6.214, 2.445, 2.055], [1.065, 3.521, 10.302], [9.846, 4.2, 9.79], [10.164, 0.562, 9.409], [5.917, 2.832, 8.075], [10.757, 11.688, 4.168], [5.663, 7.625, 0.956], [7.817, 6.669, 8.29], [1.154, 10.581, 12.036], [8.15, 7.783, 5.29], [7.561, 10.194, 10.619], [6.352, 0.508, 11.11], [12.187, 3.558, 2.171], [7.643, 2.21, 10.214], [2.309, 6.916, 11.317], [11.816, 9.892, 2.989], [3.446, 3.632, 10.891], [7.193, 0.064, 8.122], [5.975, 8.438, 10.957], [7.485, 4.385, 2.685]]}}, "run_times": ["melt and quenches on learned NEPs in LAMMPS, and an anneal on PET-MAD-S 1.6, 6 runs (100 atoms): 3,444 to 4,108 s each on 4 vCPUs (AMD EPYC).", "r²SCAN+rVV10 relaxation in VASP, 6 runs (100 atoms): 318 to 790 s each on 16 vCPUs (AMD EPYC, Intel Xeon).", "r²SCAN response to a field in VASP (100 atoms): 2,211 s on 16 vCPUs (AMD EPYC).", "r²SCAN+rVV10 force constants in VASP (100 atoms): 563 s on 16 vCPUs (Intel Xeon).", "r²SCAN+rVV10 elastic constants in VASP, 6 runs (100 atoms): 780 to 1,849 s each on 16 vCPUs (AMD EPYC, Intel Xeon).", "HSE06 levels in VASP, 4 runs (100 atoms): 74 to 970 s each on 16 vCPUs (AMD EPYC, Intel Xeon).", "r²SCAN optical spectrum in VASP, 4 runs (100 atoms): 454 to 758 s each on 16 vCPUs (AMD EPYC).", "r²SCAN response to a field in VASP, with no result, 3 runs: 52 to 87 s each on 16 vCPUs (AMD EPYC)."]}